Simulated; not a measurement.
{"formula": "Ti5Te4", "space_group": "I4/m", "property": "Raman spectrum", "method": {"name": "harmonic modes at Γ, from force constants by displacements in r²SCAN", "program": "The DFT code, with our own scripts for the modes and their symmetries", "known_error": "In our tests on 8 metals, half of 23 measured Raman lines were met within 2.1%, but three were 13 to 15% off."}, "notes": ["The lines' areas aren't calculated.", "The magnetic order has less symmetry than the atoms, and the modes are averaged over its domains, so any splitting that it causes is left out.", "Scattering by magnons is left out.", "The k-points can move a metal's low modes far: in our tests a denser mesh raised one by half in one metal, and made a large imaginary one real in another.", "Wavevectors q are in the reciprocal axes of the conventional cell.", "The values leave out spin–orbit coupling."], "caution": "Some of these results are doubtful; see the notes after them.", "values": {"lines_allowed_by_symmetry": 10, "strongest_line_cm-1": null, "strongest_line_percent_of_area": null, "strongest_line_efficiency_1e-9_per_cm_per_sr": null, "total_efficiency_1e-9_per_cm_per_sr": null, "lines": [{"frequency_cm-1": 76, "symmetry": "Ag", "kinetic_energy_and_motion": "Te 79%, Ti 21%"}, {"frequency_cm-1": 85, "symmetry": "Bg", "kinetic_energy_and_motion": "Te 78%, Ti 22%"}, {"frequency_cm-1": 96, "symmetry": "Eg", "kinetic_energy_and_motion": "Te 87%"}, {"frequency_cm-1": 125, "symmetry": "Bg", "kinetic_energy_and_motion": "Te 55%, Ti 45%"}, {"frequency_cm-1": 131, "symmetry": "Ag", "kinetic_energy_and_motion": "Te 93%"}, {"frequency_cm-1": 149, "symmetry": "Bg", "kinetic_energy_and_motion": "Te 57%, Ti 43%"}, {"frequency_cm-1": 196, "symmetry": "Ag", "kinetic_energy_and_motion": "Ti 87%"}, {"frequency_cm-1": 217, "symmetry": "Eg", "kinetic_energy_and_motion": "Ti 87%; stretches Ti–Te"}, {"frequency_cm-1": 225, "symmetry": "Ag", "kinetic_energy_and_motion": "Ti 84%, Te 16%; stretches Ti–Te"}, {"frequency_cm-1": 247, "symmetry": "Bg", "kinetic_energy_and_motion": "Ti 90%; stretches Ti–Te"}], "optical_modes_by_where_symmetry_allows_them": {"Raman": "4Ag + 4Bg + 2Eg", "infrared": "2Au + 4Eu", "neither Raman nor infrared": "2Bu"}}, "structure": {"cell": {"a": 10.302, "c": 3.93}, "sites": [["Ti", "2a", 0, 0, 0], ["Ti", "8h", 0.3185, 0.3926, 0], ["Te", "8h", 0.0683, 0.2724, 0]], "relaxed_in": "r²SCAN", "starting_structure": "a measured one from the Crystallography Open Database"}, "ground_state": {"method": "r²SCAN", "program": "dft", "energy_above_hull_meV_per_atom": 0, "magnetic_order": "antiferromagnetic"}, "notes_on_the_results": {"notes": ["In r²SCAN the crystal has no gap, so any laser would be in resonance.", "Its harmonic spectrum, by frozen waves, has a mode of 13i cm⁻¹ at q = (1/2, 0, 1/2), so the crystal may distort at 0 K, and all of this is for the undistorted structure. r²SCAN can invent an imaginary mode in a magnetic metal: in our test it gave a stable ferromagnet (hcp Co) a large one, in two programs.", "The remaining notes are on the crystal's structure and ground state.", "Its volume ends 7% larger than in the measured structure from which it began, which is beyond the usual error.", "Only some starts reach its moments, and DFT often gives such a metal moments that the real one lacks, so this one's may not be real.", "In its magnetic order, a distortion strains the crystal by up to 1.7% and shifts atoms by up to 0.07 Å, which is averaged out in the structure that is given."]}, "run_times": {"this_property": ["r²SCAN finite-difference Γ-point phonons with their ground state (18 atoms, 245 k-points, spin-polarised): 2.5 h on 16 vCPUs (AMD EPYC)."]}}